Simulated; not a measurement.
{"formula": "LaMgIrGe2", "space_group": "I-4m2", "property": "optical response and colour of a metal", "method": {"name": "r²SCAN", "program": "dft", "known_error": "In our tests on 21 metals, its reflectance near 633 nm missed the measured one by 4 percentage points in the median, but by 19 to 28 in copper, TiN and AuAl₂, and in an earlier test by 38 in VN."}, "notes": ["The spectrum is that of independent particles, without local fields or spin–orbit coupling. The free electrons' damping isn't calculated, but taken as 0.1 eV. The transitions between bands are smeared by 0.1 eV, and their lifetimes, which would smooth peaks and dips, are left out.", "A reflectance is a flat surface's at normal incidence, and the colour is that of its mirror reflection in daylight. They and ε are means over polarisations. The film is free-standing and has that mean ε, and the sunlight is AM1.5G. The sphere is far smaller than the wavelength, and a value for a range is a mean over photon energy.", "r²SCAN misplaces the f levels of La, so the transitions from or to them are unreliable.", "The lowest plasmon is taken as the first energy at which ε₁ rises through zero with an ε₂ under 2, or under 5 if that zero is sharp. The strongest peak of energy loss can lie far higher. Over 8 eV ε₁ often grazes zero, so the plasmon can be many eV wide, and another zero could have counted. Its energy hasn't been tested against measurement."], "structure": {"cell": {"a": 4.202, "c": 11.14}, "sites": [["La", "2a", 0, 0, 0], ["Mg", "2c", 0, 0.5, 0.25], ["Ir", "2d", 0, 0.5, 0.75], ["Ge", "4e", 0, 0, 0.3843]], "relaxed_in": "r²SCAN", "starting_structure": "a calculated one from the Alexandria database"}, "values": {"unscreened_plasma_energy_of_free_electrons_eV": 3.31, "polarisation_of_plasmon_and_onset": "none, as they are those of the mean ε", "lowest_plasmon_eV": 15.16, "interband_onset_eV": null, "reflectance_percent": {"450 nm": 47, "550 nm": 47, "633 nm": 49, "650 nm": 48}, "permittivity_at_633_nm": {"ε1": 3.2, "ε2": 18}, "interband_ε2": {"0.5 eV": 41, "0.75 eV": 40, "1 eV": 29, "1.25 eV": 21, "1.5 eV": 18, "2 eV": 17, "3 eV": 10, "5 eV": 14}, "colour_CIELAB": {"L*": 74, "a*": 0, "b*": 1, "C*": 1}, "sunlight_absorbed_by_an_opaque_piece_percent": 49, "daylight_through_a_10_nm_film_percent": 28, "width_of_hyperbolic_range_eV": 0.0, "absorption_of_a_small_sphere_in_water_um2_per_um3": {"400 to 700 nm": 16, "700 to 1350 nm": 6.6}, "mean_interband_ε2_from_800_to_2500_nm": 30}, "ground_state": {"method": "r²SCAN", "program": "dft", "energy_above_hull_meV_per_atom": 50, "magnetic_order": "none"}, "notes_on_the_results": {"notes": ["The mean ε₁ first rises through zero at 0.49 eV, but with an ε₂ of 50 that is too damped to count as a plasmon. The lowest zero that is sharp, or has little loss, is the plasmon at 15.16 eV.", "Up to 8 eV, the mean ε₂ of the transitions between bands has local peaks of 42 at 0.6 eV and 14 at 5.0 eV. It is already over 1 at 0.3 eV, the lowest energy that is looked at, so no onset is given. A clear window, in which it stays under 1 just above the plasmon, is looked for only where the plasmon lies under 5 eV.", "At 633 nm, by axis, ε is 4.5 + 15i across c and 0.73 + 24i along c. Depending on the polarisation, it reflects 45% across c and 56% along c, a contrast of 11 points.", "The absorption of a small sphere of it in water has no strong, clear peak between 0.5 and 5 eV, but rises to 34 μm² per μm³ by 5 eV. The sphere's plasmon needs ε₁ near −3.5 and a small ε₂.", "From 2.64 eV to 3.04 eV, ε₁ is negative for one polarisation and positive for another, and that is the widest of several such stretches. But to count as hyperbolic it has to be larger in size than ε₂ in both, and no such range is 0.05 eV wide. Within that stretch it comes nearest at 2.77 eV, where ε is 1.4 + 13i across c and −1.4 + 14i along c."]}, "run_times": {"this_property": ["r²SCAN single point with independent-particle optics (5 atoms, 576 k-points, 80 bands, k·p interpolation between the k-points): 56 s on 4 vCPUs (AMD EPYC)."]}}